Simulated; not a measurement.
{"formula": "AgCu2PS4", "space_group": "Pmn2_1", "property": "piezoelectric response", "method": {"name": "r²SCAN, from the Berry phases and stresses of strained cells, the Born charges and the vibrations at Γ, at 0 K", "program": "dft", "known_error": "In our tests of r²SCAN on three crystals like wurtzite, d₃₃ was 2 to 20% from the measured one, and a soft crystal's coefficients, or those whose electrons' and atoms' parts largely cancel, can be much further off."}, "notes": ["The coefficients are the independent ones of one domain, in Voigt's notation, with x along a and y in the plane of a and b. e is for a held strain, and d for a free crystal.", "The remaining notes are on the crystal's structure and ground state.", "r²SCAN puts Cu's and Ag's filled d levels too high, so such a compound's gap is typically 0.6 to 1.1 eV too narrow, and can close."], "values": {"largest_longitudinal_e_C_per_m2": 0.29, "largest_longitudinal_d_pC_per_N": 3.3, "largest_shear_d_pC_per_N": 5.6, "size_of_hydrostatic_d_pC_per_N": 0.3, "largest_longitudinal_g_mV_m_per_N": 38.7, "largest_thickness_coupling_k2_percent": 0.7, "largest_shear_thickness_coupling_k2_percent": 1.3, "largest_clamped_film_e31f_C_per_m2": 0.28, "largest_harvesting_figure_GPa": 0.9, "e_C_per_m2": {"e15": 0.14, "e24": 0.09, "e31": 0.17, "e32": 0.12, "e33": -0.29}, "d_pC_per_N": {"d15": 4.9, "d24": 3.8, "d31": 2.5, "d32": 1.1, "d33": -3.3}, "elastic_constants_GPa": {"C11": 113, "C12": 61.8, "C13": 55.7, "C22": 111, "C23": 48.6, "C33": 145, "C44": 23.6, "C55": 28.4, "C66": 23.1}}, "structure": {"cell": {"a": 7.633, "b": 6.267, "c": 6.176}, "sites": [["Ag", "2a", 0, 0.1486, 0], ["Cu", "4b", 0.2486, 0.3187, 0.5009], ["P", "2a", 0, 0.8129, 0.5085], ["S", "2a", 0, 0.1343, 0.5937], ["S", "2a", 0, 0.779, 0.174], ["S", "4b", 0.2204, 0.6622, 0.6333]], "relaxed_in": "r²SCAN", "starting_structure": "a calculated one from the Materials Project"}, "ground_state": {"method": "r²SCAN", "program": "dft", "energy_above_hull_meV_per_atom": 0, "magnetic_order": "none"}, "notes_on_the_results": {"notes": ["The longitudinal e is largest in size along c, at −0.29 C/m². Of that, +0.45 comes from the electrons with the atoms held, and −0.74 from the atoms' shifts.", "A plate's most nearly longitudinal thickness vibration has a coupling k² of up to 0.7%, with the plate's normal along c. Along it, the static permittivity with the cell held is 9.6, and the stiffness against stretching is 145 GPa. A shear thickness vibration's k² is up to 1.3%, with the normal along (x, y, z) = (0.53, 0.00, 0.85).", "In a film that its substrate holds in the plane, the transverse coefficient e₃₁,f, which is the charge on its faces for a stretch in the plane, is up to 0.28 C/m² in size, with the film's normal along c. The harvesting figure e₃₁,f²/ε is up to 0.9 GPa, with the normal along c, where the film's relative permittivity is 9.7.", "In size, the largest longitudinal d is 3.3 pC/N, along c. The largest voltage coefficient g of a plate with electrodes on its faces, which is d over the free crystal's permittivity, both along its normal, is 38.7 mV m/N, along c. The largest shear coefficient of any cut is 5.6 pC/N in size, with the field along (x, y, z) = (0.51, 0.00, 0.86), and the shear in a plane that contains the field. The hydrostatic coefficient, which is the polarisation that an equal pressure on all sides gives, is 0.3 pC/N in size. For a field along the polar axis, in whichever sense gives the larger result, the least of the three principal strain coefficients is −2.5 pC/N."]}, "run_times": {"this_property": ["r²SCAN DFPT Γ-point phonons, permittivity and Born charges with their ground state (16 atoms, 54 k-points, 360-point k-mesh for the field's response in a reduced basis): 8.5 min on 16 vCPUs (AMD EPYC).", "r²SCAN single point with Berry-phase polarisation (16 atoms, 180 k-points): 3.3 min on 4 vCPUs (Intel Xeon).", "r²SCAN single point with Berry-phase polarisation, 6 runs (16 atoms, 180 k-points): 40 to 79 s each on 16 vCPUs, summing to 5.3 min.", "Together these used 3.9 vCPU-hours."]}}